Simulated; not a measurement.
{"formula": "Cs3Cr2O8H", "space_group": "C2/c", "property": "relaxed structure and formation energy", "method": {"name": "r²SCAN", "program": "dft", "known_error": "On oxides and halides in our tests, it missed measured formation enthalpies by 0.07 eV per atom and volumes by 1% on average. Its competing phases and elements may have used any of our builds. Put on one zero, their energies agreed within 0.13 meV per atom in nine of ten, but about one magnetic run in fifty ended in another state."}, "notes": ["A learned potential took the relaxation's first steps, and DFT finished it. No distortion of lower symmetry was looked for, except any that an order of spins or orbitals brings, so the crystal may be unstable against one.", "The hull is built from a list of measured and predicted phases of these elements, in the same method. Most of those were relaxed by a learned potential and then loosely by DFT, which in a few left the potential's cell as it was.", "In our tests the cohesive energies of 22 transition metals missed by 0.4 eV per atom on average, and a compound carries its elements' errors in proportion.", "A label such as Cs1 counts that element's sites, in the structure's order.", "The formation energy is relative to bcc Cs, antiferromagnetic bcc Cr, O₂ molecules and H₂ molecules.", "Our list of phases has no other structure of this formula, so none was compared.", "In a chromate or an alkali metal's vanadate, the gap in r²SCAN can be too wide, as four were by 15 to 23% in our tests."], "values": {"formation_energy_eV_per_atom": -1.997, "energy_above_hull_meV_per_atom": 3, "cohesive_energy_eV_per_atom": 4.43, "band_gap_eV": 3.29, "gap_is_direct": false, "least_direct_gap_eV": 3.3, "density_g_per_cm3": 3.92, "volume_Å3_per_atom": 19.14, "magnetic_order": "none", "dimensions_of_bonding": 3, "is_polar": false, "nearest_neighbours_Å": {"O–H": 1.21, "Cr–O": 1.62, "Cs–O": 3.05}, "neighbours": {"Cs1": "10 O at 3.05 to 3.31 Å", "Cs2": "10 O (9 at 3.11 to 3.25 and 1 at 3.74 Å) and 3 Cr (1 at 3.76 and 2 at 3.82 Å) [1 more O at 4.24 Å]", "Cr": "4 O (2 at 1.62, 1 at 1.63 and 1 at 1.71 Å) [CrO₄ tetrahedron]", "O1": "1 H at 1.21 Å, 1 Cr at 1.71 Å and 3 Cs (1 at 3.23, 1 at 3.30 and 1 at 3.31 Å)", "O2": "1 Cr at 1.62 Å and 4 Cs (3 at 3.05 to 3.25 and 1 at 3.74 Å)", "O3 and O4": "1 Cr at 1.62 to 1.63 Å and 4 Cs at 3.11 to 3.25 Å", "H": "2 O at 1.21 Å (180° apart)"}, "lowest_mixture_of_other_formulas": [{"formula": "Cs2CrO4", "space_group": "Pnma", "share_of_atoms": 0.5, "formation_energy_eV_per_atom": -2.168, "structure_is_from": "the Materials Project"}, {"formula": "Cs2Cr2O7", "space_group": "C2/c", "share_of_atoms": 0.393, "formation_energy_eV_per_atom": -2.046, "structure_is_by_analogy": true}, {"formula": "H2O", "space_group": "Cmc2_1", "share_of_atoms": 0.107, "formation_energy_eV_per_atom": -1.045, "structure_is_from": "the Materials Project"}], "energy_above_that_mixture_meV_per_atom": 3}, "structure": {"cell": {"a": 16.165, "b": 6.316, "c": 10.743, "beta": 102.3}, "sites": [["Cs", "4e", 0, 0.2383, 0.25], ["Cs", "8f", 0.1887, 0.2715, 0.6503], ["Cr", "8f", 0.1151, 0.222, 0.9643], ["O", "8f", 0.0097, 0.1649, 0.9482], ["O", "8f", 0.1273, 0.4441, 0.8947], ["O", "8f", 0.1564, 0.2358, 0.1159], ["O", "8f", 0.1577, 0.0287, 0.9004], ["H", "4a", 0, 0, 0]], "relaxed_in": "r²SCAN", "before_relaxation": {"source": "a calculated one from the Open Quantum Materials Database", "space_group": "C2/c", "cell": {"a": 15.998, "b": 6.285, "c": 10.634, "beta": 102.93}, "sites": [["Cs", "4e", 0, 0.2454, 0.25], ["Cs", "8f", 0.1877, 0.2762, 0.6502], ["Cr", "8f", 0.1147, 0.2197, 0.9635], ["O", "8f", 0.0067, 0.1661, 0.9451], ["O", "8f", 0.1285, 0.4443, 0.8921], ["O", "8f", 0.1569, 0.2339, 0.1196], ["O", "8f", 0.1575, 0.0193, 0.9003], ["H", "4a", 0, 0, 0]]}}, "notes_on_the_results": {"notes": ["The relaxed crystal is itself among the listed phases, one from OQMD.", "No moments survive from a start with parallel spins.", "The band gap is indirect, from Γ to the zone-boundary point k = (0.5, 0.5, −0.5). The least direct gap lies at the zone-boundary point k = (0.5, 0.5, −0.5). Here k is in the reciprocal axes of the conventional cell."]}, "run_times": {"relaxation_and_ground_state": ["The learned potential PET-OMat, first guess at the structure, which DFT may not use (28 atoms): 14 s on 4 vCPUs (AMD EPYC).", "r²SCAN single point, 2 runs (28 atoms): 12 s (24 k-points, spin-polarised) and 22 s (72 k-points) on 16 vCPUs (Intel Xeon).", "r²SCAN relaxation (28 atoms, 24 k-points, 6 steps): 14 s on 16 vCPUs (Intel Xeon).", "r²SCAN single point with band energies, 3 runs (28 atoms, 24 k-points): from 14 s (bands at 15 k-points) to 21 s (bands at 37 k-points) on 16 vCPUs (Intel Xeon), summing to 55 s.", "Together these used 28 vCPU-minutes."]}}